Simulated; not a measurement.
{"formula": "Cs2RbPuO5", "space_group": "Immm", "property": "relaxed structure and formation energy", "method": {"name": "r²SCAN", "program": "dft", "known_error": "On compounds of Pa to Cm in our tests, with or without rVV10, it missed over 50 measured formation enthalpies by 0.07 to 0.08 eV per atom and 147 volumes by 2.2% on average."}, "notes": ["A learned potential took the relaxation's first steps, and DFT finished it. No distortion of lower symmetry was looked for, except any that an order of spins or orbitals brings, so the crystal may be unstable against one.", "The values with spin–orbit coupling rest on a further run, with no atom moved and the spins started along c. All the others leave it out. With Pa to Cm we haven't tested the coupling's effect on the formation energy against measurement, and it can differ much between functionals and between programs.", "The hull is built from a list of measured and predicted phases of these elements, in the same method. Most of those were relaxed by a learned potential and then loosely by DFT, which in a few left the potential's cell as it was.", "In our tests the cohesive energies of Th to Cm missed by up to 1 eV per atom.", "The density takes Pu's mass number as 244.", "A label such as O1 counts that element's sites, in the structure's order.", "The formation energy is relative to bcc Cs, bcc Rb, distorted δ-Pu (not its usual form, antiferromagnetic in r²SCAN, unlike the real metal) and O₂ molecules.", "Our list of phases has no other structure of this formula, so none was compared.", "A partly filled 5f shell has several states in r²SCAN, and a calculation can end in one that is up to 0.1 eV per atom above the lowest, with another gap and another ranking of the magnetic orders.", "The moments on plutonium are the spins alone, without the orbital moment, which opposes the spin and is usually as large or larger. The real moments on plutonium, and their order, may be quite different, or they may vanish.", "Plutonium has no stable isotope, so this crystal is radioactive.", "Its gap is called direct or indirect in the zone of the magnetic cell, which is twice as large as the crystal's primitive cell and folds its bands. r²SCAN puts the filled 5f levels of plutonium too high and the empty ones too low, so the real gap may be much wider than r²SCAN's, as it was by 1.5 to 2 eV in our tests of three dioxides.", "With spin–orbit coupling a gap in r²SCAN is usually too narrow, so it needn't be nearer the real one than the gap without.", "r²SCAN can choose the wrong magnetic order, or give one to a crystal that really has none."], "structure": {"cell": {"a": 4.345, "b": 6.462, "c": 13.654}, "sites": [["Cs", "4i", 0, 0, 0.2751], ["Rb", "2b", 0, 0.5, 0.5], ["Pu", "2d", 0.5, 0, 0.5], ["O", "2c", 0.5, 0.5, 0], ["O", "8l", 0, 0.2895, 0.1006]], "relaxed_in": "r²SCAN", "before_relaxation": {"source": "a calculated one from the Alexandria database", "space_group": "Immm", "cell": {"a": 4.371, "b": 6.62, "c": 13.789}, "sites": [["Cs", "4i", 0, 0, 0.2752], ["Rb", "2b", 0, 0.5, 0.5], ["Pu", "2d", 0.5, 0, 0.5], ["O", "2c", 0.5, 0.5, 0], ["O", "8l", 0, 0.2917, 0.1011]]}}, "values": {"formation_energy_eV_per_atom": -2.242, "energy_above_hull_meV_per_atom": 0, "cohesive_energy_eV_per_atom": 4.42, "band_gap_eV": 1.86, "gap_is_direct": true, "least_direct_gap_eV": 1.86, "density_g_per_cm3": 5.85, "volume_Å3_per_atom": 21.3, "magnetic_order": "antiferromagnetic", "kind_of_order_is_decided_in_this_method": true, "net_moment_μB_per_formula_unit": 0.0, "formation_energy_with_spin_orbit_eV_per_atom": -2.307, "band_gap_with_spin_orbit_eV": 1.31, "dimensions_of_bonding": 3, "is_polar": false, "nearest_neighbours_Å": {"Pu–O": 1.93, "Cs–O": 3.03, "Rb–O": 3.18}, "neighbours": {"Cs": "7 O (2 at 3.03 and 5 at 3.07 Å)", "Rb": "10 O (8 at 3.18 and 2 at 3.23 Å)", "Pu": "6 O (4 at 1.93 and 2 at 2.17 Å) [PuO₆ octahedron, uneven bonds]", "O1": "2 Pu at 2.17 Å (180° apart), 2 Cs at 3.07 Å and 2 Rb at 3.23 Å", "O2": "1 Pu at 1.93 Å, 3 Cs (1 at 3.03 and 2 at 3.07 Å) and 2 Rb at 3.18 Å"}, "shortest_distances_of_other_pairs_Å": {"Cs–Pu": 3.76, "Rb–Pu": 3.89, "Cs–Cs": 3.95}, "lowest_mixture_of_other_formulas": [{"formula": "CsRb2PuO5", "space_group": "Immm", "share_of_atoms": 0.5, "formation_energy_eV_per_atom": -2.261, "structure_is_from": "Alexandria"}, {"formula": "Cs2PuO4", "space_group": "I4/mmm", "share_of_atoms": 0.292, "formation_energy_eV_per_atom": -2.454, "structure_is_from": "the Materials Project"}, {"formula": "Cs5PuO6", "space_group": "C2/m", "share_of_atoms": 0.167, "formation_energy_eV_per_atom": -2.05, "structure_is_from": "Alexandria"}, {"formula": "CsO2", "space_group": "C2/c", "share_of_atoms": 0.042, "formation_energy_eV_per_atom": -0.957, "structure_is_from": "our own calculations"}], "energy_above_that_mixture_meV_per_atom": -14}, "notes_on_the_results": {"notes": ["Through its 6 O, Pu shares corners with 2 Pu (Pu–O–Pu 180°). That count leaves out Cs and Rb.", "The relaxed crystal is itself among the listed phases, one from Alexandria."]}, "run_times": {"relaxation_and_ground_state": ["The learned potential PET-OMat, first guess at the structure, which DFT may not use (9 atoms): 8 s on 4 vCPUs (AMD EPYC).", "r²SCAN single point, 13 runs: from 6 s (9 atoms, 45 k-points, light settings) to 34 s (18 atoms, 30 k-points, spin-polarised, light settings) on 4 vCPUs (AMD EPYC), summing to 4.0 min.", "r²SCAN single point, 6 runs (spin-polarised): from 10 s (9 atoms, 48 k-points) to 25 s (18 atoms, 120 k-points) on 16 vCPUs (AMD EPYC), summing to 1.8 min.", "r²SCAN relaxation (9 atoms, 48 k-points, spin-polarised, 6 steps): 58 s on 4 vCPUs (AMD EPYC).", "r²SCAN single point with band energies, 3 runs (18 atoms, spin-polarised): from 16 s (3×3×3 k-mesh, bands at 12 k-points) to 48 s (120 k-points, bands at 80 k-points) on 16 vCPUs (AMD EPYC), summing to 95 s.", "r²SCAN+SOC single point with band energies, 2 runs (18 atoms, 3×3×3 k-mesh): 2.0 min (bands at 12 k-points) and 8.4 min (with a search for the band edges over many further k-points) on 16 vCPUs (AMD EPYC).", "Together these used 4.0 vCPU-hours."]}}